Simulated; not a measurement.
{"formula": "Ca2PtSnO6", "space_group": "P2_1/c", "property": "spin–orbit splittings at the band edges", "method": {"name": "r²SCAN with spin–orbit coupling", "program": "dft", "known_error": "In our tests on 11 semiconductors with no atom heavier than tellurium, r²SCAN's split-off energies were typically 5% under the measured ones (in Carrier and Wei, arXiv:cond-mat/0403409), while its gaps are usually too narrow, and its spin splittings have had only one test against measurement (Sakano et al., arXiv:1205.3005)."}, "notes": ["The bands, and so the gap, were made self-consistent with spin–orbit coupling, with no atom moved.", "The crystal has an inversion, which with time reversal keeps every level twofold, so no band's spins are split.", "Coordinates of k are in the reciprocal axes of the conventional cell.", "The remaining notes are on the crystal's structure and ground state.", "In our tests on compounds of Rh, Ir, Pd, Pt or Au with oxygen or a halogen, the gap in r²SCAN was typically 30 to 50% narrower than HSE06's, which may itself be too wide."], "values": {"r²SCAN_gap_without_the_coupling_eV": 1.62, "r²SCAN_gap_with_the_coupling_eV": 1.53, "valence_top_at": "zone-boundary point k = (0.5, 0.5, −0.5)", "conduction_bottom_at": "zone-boundary point k = (0.5, 0.5, −0.5)", "valence_spin_splitting_meV": 0, "valence_spin_splitting_coefficient_α_eV_Å": 0, "conduction_spin_splitting_meV": 0, "conduction_spin_splitting_coefficient_α_eV_Å": 0}, "structure": {"cell": {"a": 5.456, "b": 5.64, "c": 9.451, "beta": 124.56}, "sites": [["Ca", "4e", 0.2319, 0.0589, 0.7487], ["Pt", "2a", 0, 0, 0], ["Sn", "2d", 0.5, 0, 0.5], ["O", "4e", 0.1398, 0.2014, 0.4462], ["O", "4e", 0.245, 0.6999, 0.4441], ["O", "4e", 0.3537, 0.0382, 0.2471]], "relaxed_in": "r²SCAN", "starting_structure": "a calculated one from the Alexandria database"}, "ground_state": {"method": "r²SCAN", "program": "dft", "energy_above_hull_meV_per_atom": 37, "magnetic_order": "none"}, "notes_on_the_results": {"notes": ["Without the coupling, neither edge is a threefold level that lies clear of the other bands, so no split-off energy is given."]}, "run_times": {"this_property": ["r²SCAN+SOC single point with band energies (20 atoms, 36 k-points, with a search for the band edges over many further k-points): 11 s on 16 vCPUs (AMD EPYC)."]}}